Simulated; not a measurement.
{"formula": "TaNi12Ga3", "space_group": "P4/mmm", "property": "magnetocrystalline anisotropy and orbital moments", "method": {"name": "r²SCAN with spin–orbit coupling, in the projected form, by second variation, summed by tetrahedra, without the spins' canting", "program": "dft", "known_error": "On 20 ferromagnetic metals in our tests, given their measured structures and orders, it had the measured easy direction for 16 and the anisotropy constant within a factor of two for 10, but another order can reverse its sign. r²SCAN has no unique form for spins that can tilt. On 60 random magnets with small cells, in the DFT code but with smearing, older PAW data and coarser k-meshes, the spin–orbit part in its multicollinear form, which we trust less, differed from the projected form's by a median of 21%, and had the other sign for 6."}, "notes": ["These values belong to the calculated collinear order, which may well not be the real one, and another order would have others.", "With so heavy an element, second variation can be a third off a self-consistent result.", "The anisotropy is for 0 K, and includes the dipolar energy. We haven't tested the orbital moments against measurements.", "An element's sites are numbered as they come in the structure."], "caution": "The crystal's structure or ground state is in some doubt; see the notes after the results.", "values": {"anisotropy_constant_MJ_per_m3": 0.18, "anisotropy_energy_meV_per_magnetic_atom": 0.041, "easy_axis": "c", "direction_is_clear_of_the_k_point_error": true, "spin_magnetisation_T": 0.12, "orbital_moments_μB": {"spins along c": {"Ta": -0.002, "Ni1": 0.002, "Ni2": 0.025, "Ni3": 0.01, "Ni4": 0.003, "Ni5": 0.021}, "spins along a": {"Ta": -0.001, "Ni1": 0.002, "Ni2": 0.029, "Ni3": 0.014, "Ni4": 0.001, "Ni5": 0.019}}}, "structure": {"cell": {"a": 3.574, "c": 14.145}, "sites": [["Ta", "1a", 0, 0, 0], ["Ni", "1c", 0.5, 0.5, 0], ["Ni", "1d", 0.5, 0.5, 0.5], ["Ni", "2h", 0.5, 0.5, 0.2528], ["Ni", "4i", 0, 0.5, 0.1284], ["Ni", "4i", 0, 0.5, 0.3768], ["Ga", "1b", 0, 0, 0.5], ["Ga", "2g", 0, 0, 0.255]], "relaxed_in": "r²SCAN", "starting_structure": "a calculated one from the Alexandria database"}, "ground_state": {"method": "r²SCAN", "program": "dft", "energy_above_hull_meV_per_atom": 1, "magnetic_order": "ferromagnetic", "kind_of_order_is_decided_in_this_method": false}, "notes_on_the_results": {"notes": ["Spin–orbit coupling is added to the collinear state by second variation. In r²SCAN the spin moments within atomic spheres are Ni2 0.43, Ni3 0.19, Ni4 0.04, Ni5 0.34 μB.", "The easy axis is c. Spins at right angles to it, along a, cost 0.041 meV per magnetic atom more, so K = 0.182 MJ/m³, to within about 0.041 from the k-points and how they are summed.", "In meV per magnetic atom, the energy along a less that along c is made of +0.0236 from spin–orbit coupling in second variation with smearing, +0.0183 from removing the smearing and −0.0009 from the dipolar fields between the atoms (without a sample's shape). Half the change in each element's spin–orbit energy is Ta +0.0020, Ni +0.0228, Ga −0.0006. That splits what two elements cause together equally between them, and would add up to the first part if second order were exact. The shares leave out what removing the smearing adds, so they are at best a rough guide to which element causes the anisotropy.", "Orbital moments are means over a site's atoms, projected on orthogonalised (Löwdin) atomic orbitals, in second variation, and positive where parallel to the atom's spin.", "The anisotropy field 2|K|/M would be 3.76 T and the hardness 3.93, but no field, magnetic hardness or energy product is given as a value where μ₀M is under 0.2 T.", "The dipolar part is summed over the spin density of the run without spin–orbit coupling. It leaves out each atom's field on itself, taking an atom to be all the points that lie nearest to it.", "In its projected form, r²SCAN sees the spin density only along the direction that is being tested, so a tilt of the spins away from that direction has no exchange field. Symmetry lets the spins cant when they lie along some of these directions. The projected form leaves out the energy of that canting, which can exceed the whole anisotropy, and reverse its sign.", "The finest k-mesh has 2,904 points. The directions' energies are summed on it by tetrahedra, which have no smearing but converge more slowly with the k-mesh. The density, the spin and orbital moments and the elements' shares have a Gaussian smearing of 0.1 eV. The PAW data and the cutoff, of 528 eV, are the defaults of the DFT code.", "The remaining notes are on the crystal's structure and ground state.", "The magnetic order is undecided, since the lowest states are too close to rank with confidence. DFT often gives a metal weak moments that the real one lacks, so this one's may not be real."]}, "run_times": {"this_property": ["r²SCAN single point (16 atoms, 363 k-points, spin-polarised): 34 s on 8 vCPUs (Intel Xeon).", "NumPy and SciPy, dipolar sum over the spin density: 6 s on 8 vCPUs (Intel Xeon).", "r²SCAN single point with force-theorem magnetic anisotropy, continued from the converged state (16 atoms, 363 k-points, 2,904-point k-mesh for the non-self-consistent bands, spin-polarised): 6.3 min on 8 vCPUs (Intel Xeon).", "Together these used 56 vCPU-minutes."]}}